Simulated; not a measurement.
{"formula": "KO2", "space_group": "C2/c", "property": "band gap", "method": {"name": "HSE06, without phonons or spin–orbit coupling", "program": "dft", "known_error": "We have no test on such magnets, and in our tests on 44 magnetic insulators of 3d metals HSE06 missed the measured gap by 0.7 eV on average."}, "notes": ["Whether the gap is direct is judged in the zone of the magnetic cell, which is twice as large as the crystal's primitive cell and folds its bands.", "The remaining notes are on the crystal's structure and ground state.", "r²SCAN can choose the wrong magnetic order, or give one to a crystal that really has none."], "caution": "The crystal's structure or ground state is in some doubt; see the notes after the results.", "structure": {"cell": {"a": 9.471, "b": 4.127, "c": 7.445, "beta": 127.82}, "sites": [["K", "4c", 0.25, 0.25, 0], ["O", "8f", 0.0472, 0.1367, 0.5442]], "relaxed_in": "r²SCAN", "starting_structure": "a calculated one from the Materials Project"}, "values": {"band_gap_eV": 2.79, "gap_type": "indirect, but nearly direct", "least_direct_gap_eV": 2.82, "sizes_of_the_largest_moments_within_atomic_spheres_μB": {"O": 0.32}}, "ground_state": {"method": "r²SCAN", "program": "dft", "energy_above_hull_meV_per_atom": 56, "band_gap_eV": 1.04, "magnetic_order": "antiferromagnetic", "kind_of_order_is_decided_in_this_method": false}, "notes_on_the_results": {"notes": ["The remaining notes are on the crystal's structure and ground state.", "The crystal lies 56 meV per atom above another structure of this formula, one built by analogy with a form of NaO₂, in space group Immm.", "Another structure of this formula, a measured one (COD 2310803) in space group I4/mmm, lies 43 meV per atom below the crystal.", "The magnetic order is undecided, since the lowest states are too close to rank with confidence.", "The gap depends on the order: in r²SCAN and on the same k-points, another state, with a net moment of 1.0 μB per formula unit, has a gap that is 0.27 eV narrower."]}, "run_times": {"this_property": ["HSE06 single point with band energies (12 atoms, 45 k-points, bands at 9 k-points, spin-polarised): 38 s on 16 vCPUs (Intel Xeon)."]}}